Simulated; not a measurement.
{"formula": "HfTiCoIr", "space_group": "F-43m", "property": "relaxed structure and formation energy", "method": {"name": "r²SCAN", "program": "dft", "known_error": "On magnetic metals in our tests, it missed measured formation enthalpies by 0.08 eV per atom and volumes by 2% on average. Its competing phases and elements may have used any of our builds. Put on one zero, their energies agreed within 0.13 meV per atom in nine of ten, but about one magnetic run in fifty ended in another state."}, "notes": ["A learned potential took the relaxation's first steps, and DFT finished it. No distortion of lower symmetry was looked for, except any that an order of spins or orbitals brings, so the crystal may be unstable against one.", "The values with spin–orbit coupling rest on a further run, with no atom moved and the spins started along c. All the others leave it out.", "The hull is built from a list of measured and predicted phases of these elements, in the same method. Most of those were relaxed by a learned potential and then loosely by DFT, which in a few left the potential's cell as it was.", "In our tests the cohesive energies of 22 transition metals missed by 0.4 eV per atom on average, and a compound carries its elements' errors in proportion.", "The states at the Fermi level are averaged over about 0.1 eV.", "Our list of phases has no other structure of this formula, so none was compared.", "r²SCAN puts the magnetic metals Cr, Fe and Co too low in energy beside many of their compounds, so one that has been made can seem unstable, most of all where that element is among its competing phases. In our tests, the formation energies of CoSb, Co₂P, Zr₂Co, HfCo₂, FeGe, FeSi and Cr₃Si lay about 0.1 to 0.2 eV per atom above measured ones, but those of Pt's alloys with Cr or Fe (CrPt₃, FePt, FePt₃ and Fe₃Pt) lay about as far below.", "r²SCAN can give a metal moments that are too large, or that the real one lacks, and can choose the wrong order."], "values": {"formation_energy_eV_per_atom": -0.707, "energy_above_hull_meV_per_atom": 30, "cohesive_energy_eV_per_atom": 6.43, "band_gap_eV": 0.0, "states_at_fermi_level_per_eV_per_atom": 0.57, "unenhanced_sommerfeld_coefficient_mJ_per_K2_per_mol_of_atoms": 1.35, "density_g_per_cm3": 12.71, "volume_Å3_per_atom": 15.59, "magnetic_order": "ferromagnetic", "kind_of_order_is_decided_in_this_method": true, "net_moment_μB_per_formula_unit": 1.77, "formation_energy_with_spin_orbit_eV_per_atom": -0.716, "band_gap_with_spin_orbit_eV": 0.0, "states_at_fermi_level_with_spin_orbit_per_eV_per_atom": 0.57, "dimensions_of_bonding": 3, "is_polar": false, "nearest_neighbours_Å": {"Hf–Co": 2.73, "Ti–Co": 2.73, "Ti–Ir": 2.73}, "neighbours": {"Hf": "4 Co at 2.73 Å, 4 Ir at 2.73 Å and 6 Ti at 3.15 Å", "Ti": "4 Co at 2.73 Å, 4 Ir at 2.73 Å and 6 Hf at 3.15 Å", "Co": "4 Hf at 2.73 Å, 4 Ti at 2.73 Å and 6 Ir at 3.15 Å", "Ir": "4 Ti at 2.73 Å, 4 Hf at 2.73 Å and 6 Co at 3.15 Å"}, "lowest_mixture_of_other_formulas": [{"formula": "Hf2CoIr", "space_group": "Fm-3m", "share_of_atoms": 0.5, "formation_energy_eV_per_atom": -0.741, "structure_is_from": "the Materials Project"}, {"formula": "Ti2CoIr", "space_group": "Fm-3m", "share_of_atoms": 0.5, "formation_energy_eV_per_atom": -0.734, "structure_is_from": "the Materials Project"}], "energy_above_that_mixture_meV_per_atom": 30}, "structure": {"cell": {"a": 6.295}, "sites": [["Hf", "4a", 0, 0, 0], ["Ti", "4b", 0.5, 0.5, 0.5], ["Co", "4c", 0.25, 0.25, 0.25], ["Ir", "4d", 0.75, 0.75, 0.75]], "relaxed_in": "r²SCAN", "before_relaxation": {"source": "a calculated one from the Alexandria database", "space_group": "F-43m", "cell": {"a": 6.299}, "sites": [["Hf", "4a", 0, 0, 0], ["Ti", "4b", 0.5, 0.5, 0.5], ["Co", "4c", 0.25, 0.25, 0.25], ["Ir", "4d", 0.75, 0.75, 0.75]]}}, "notes_on_the_results": {"notes": ["The formation energy is relative to hcp Hf, ω-Ti (lower in r²SCAN than its usual form), ferromagnetic fcc Co (lower in r²SCAN than its usual form) and fcc Ir."]}, "run_times": {"relaxation_and_ground_state": ["The learned potential PET-OMat, first guess at the structure, which DFT may not use (4 atoms): 15 s on 4 vCPUs (AMD EPYC).", "r²SCAN single point, 7 runs: from 5 s (4 atoms, 8×8×8 k-mesh, light settings) to 37 s (16 atoms, 128 k-points, spin-polarised, light settings) on 4 vCPUs (AMD EPYC), summing to 2.1 min.", "r²SCAN single point, 3 runs (spin-polarised): from 39 s (8 atoms, 1,728 k-points) to 78 s (16 atoms, 864 k-points) on 16 vCPUs (AMD EPYC), summing to 2.6 min.", "r²SCAN relaxation (4 atoms, 9×9×9 k-mesh, spin-polarised, 5 steps): 16 s on 4 vCPUs (AMD EPYC).", "r²SCAN relaxation, 5 runs (spin-polarised): from 11 s (4 atoms, 3,456 k-points, 2 steps) to 57 s (16 atoms, 392 k-points, 4 steps) on 16 vCPUs (AMD EPYC), summing to 2.2 min.", "r²SCAN single point with band energies (4 atoms, 3,456 k-points, bands at 132 k-points, spin-polarised): 47 s on 4 vCPUs (AMD EPYC).", "r²SCAN single point with density of states (4 atoms, 13×13×13 k-mesh, spin-polarised): 17 s on 4 vCPUs (AMD EPYC).", "r²SCAN+SOC single point with density of states (4 atoms, 13×13×13 k-mesh): 32 s on 16 vCPUs (AMD EPYC).", "Together these used 1.7 vCPU-hours."]}}